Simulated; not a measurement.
{"formula": "Sc2Cr2Ge2C", "space_group": "C2/m", "property": "orbital make-up of the electronic states", "method": {"name": "r²SCAN, with Löwdin's projections of the states", "program": "our DFT code", "known_error": "In our tests on 61 crystals, our DFT code and VASP agreed within 0.05 eV on a centre and 1 point on a share nine times in ten, but another choice of orbitals often changes a share by 10 to 60% of itself, and typically moves a centre by 0.1 eV, or by 0.3 for an early metal's d and 0.7 for a metal's p."}, "notes": ["Our DFT code projects the states on free atoms' orbitals, made orthogonal by Löwdin's method, and our own script averages over energy, so counts and shares are approximate.", "A shell's centre is the mean energy of the middle 80% of its filled states, over all its element's atoms, and its marks are the means around their 10% and 90% points. Its count includes its share of the bonds, so a formally empty shell has one too.", "Energies are from the Fermi level, and states are counted down to −17 eV. A shell may have gaps between its marks, so its centre is a mean and needn't be a level. Weight in a distant band can pull a mark far out, and the centre too.", "Densities of states are of both spins, and are converged to about 5%, except beside narrow peaks and in dips. Those at the Fermi level are averaged over about 0.1 eV, so beside a steep edge they take in its tail.", "The rest of the states lies in shells that aren't named, such as most elements' outer s, or in no orbital, as between the atoms. Most metals' empty p shells aren't projected on, so their neighbours' counts and shares take in part of that weight.", "The d shell of Sc is wide enough to take in part of the neighbours' states, so its weight in the filled states and at the Fermi level can be too high.", "The remaining notes are on the crystal's structure and ground state.", "r²SCAN puts the magnetic metals Cr, Fe and Co too low in energy beside many of their compounds, so one that has been made can seem unstable, most of all where that element is among its competing phases.", "r²SCAN can give a metal moments that are too large, or that the real one lacks, and can choose the wrong order."], "caution": "The crystal's structure or ground state is in some doubt; see the notes after the results.", "structure": {"cell": {"a": 10.395, "b": 3.685, "c": 6.729, "beta": 123.91}, "sites": [["Sc", "4i", 0.436, 0, 0.7206], ["Cr", "4i", 0.2038, 0, 0.0744], ["Ge", "4i", 0.1418, 0, 0.6568], ["C", "2a", 0, 0, 0]], "relaxed_in": "r²SCAN", "starting_structure": "a calculated one from the Alexandria database"}, "values": {"filled_shells": {"Sc 3d": {"electrons_per_atom": 1.8, "centre_eV": -2.44, "lower_mark_eV": null, "upper_mark_eV": -0.5}, "Cr 3d": {"electrons_per_atom": 5.1, "centre_eV": -2.42, "lower_mark_eV": -4.9, "upper_mark_eV": -0.8}, "Ge 4s": {"electrons_per_atom": 1.4, "centre_eV": -9.38, "lower_mark_eV": -11.1, "upper_mark_eV": -5.6}, "Ge 4p": {"electrons_per_atom": 3.2, "centre_eV": -3.34, "lower_mark_eV": -6.2, "upper_mark_eV": -1.3}, "C 2p": {"electrons_per_atom": 3.4, "centre_eV": -3.6, "lower_mark_eV": -4.9, "upper_mark_eV": -1.9}}, "states_at_the_fermi_level_per_eV_per_atom": 0.38, "mean_states_per_eV_per_atom_in_ranges_from_the_fermi_level": {"−1.5 to 0 eV": 0.54, "−0.3 to 0 eV": 0.36, "0 to 0.3 eV": 0.51, "0 to 1.5 eV": 0.67}, "shares_at_the_fermi_level_percent": {"Cr 3d": 48, "Sc 3d": 35, "Ge 4p": 8, "C 2p": 3, "Ge 4s": 1, "the rest": 5}, "states_at_the_fermi_level_per_eV_per_atom_of_its_element": {"Sc 3d": 0.46, "Cr 3d": 0.64, "Ge 4s": 0.015, "Ge 4p": 0.11, "C 2p": 0.069}}, "ground_state": {"method": "r²SCAN", "program": "our DFT code", "energy_above_hull_meV_per_atom": 46, "magnetic_order": "antiferromagnetic"}, "notes_on_the_results": {"notes": ["Part of Sc 3d lies far down, among the s bands, which pull its lower mark down to −7.3 eV, so that isn't given as a value.", "Within 1.5 eV of the Fermi level the density of states, per eV and atom and averaged over about 0.1 eV, is highest (0.96) at −1.40 eV. Within 1.5 eV of the Fermi level it is lowest (0.32) at −0.35 eV.", "The remaining notes are on the crystal's structure and ground state.", "The crystal lies 46 meV per atom above another structure of this formula, one from Alexandria in space group I4/mmm."]}, "run_times": {"this_property": ["Our DFT code, r²SCAN single point with density of states (14 atoms, 400 k-points, 2,527-point k-mesh for the density of states, spin-polarised): 5.0 min on 16 vCPUs (Intel Xeon)."]}}